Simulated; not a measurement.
{"step": "CH3CH2OH* → CH3CH2O* + H*", "covered_by": "O*, 12 in the cell, or 10.7 a nm²", "face": "Mo(110)", "about": "Part of a network of reactions for the thermal atomic layer deposition of Mo on itself. The slab was cut from the crystal at rev-vdW-DF2's lattice (a = 3.149 Å), and is 6.7 Å thick, with its lowest 50% of atoms held. In rev-vdW-DF2's tests of this slab with Cl, CO and an adatom, a finer k-mesh than the energies' moved an energy of adsorption by up to 0.03 eV (1.5%), a wider cell (where the site was the same) by 0.02 eV (0.8%), and more held layers by 0.02 eV (0.9%), where the percentages are of those energies' mean size. ", "method": "Plane-wave PAW DFT in our DFT code. rev-vdW-DF2 made the structures and vibrations, from starts that learned potentials proposed, and r²SCAN+rVV10, optB88-vdW and RPBE are single points on those structures. optB88-vdW is close kin to rev-vdW-DF2, so their agreement shows little. RPBE has no dispersion, so it binds large fragments too weakly, to the slab and to each other. A star marks what is adsorbed. Energies are electronic, with no zero-point energy unless they say so. PET-MAD ran with D3 dispersion. The slab is Mo64, with its lowest 32 atoms held, in a cell of 1.12 nm² by 25 Å, with a dipole correction. Its k-mesh is 2×2 shifted for structures and 3×3 for energies, which are extrapolated from a Gaussian smearing of 0.2 eV. Each energy had a search for lower electronic states. rev-vdW-DF2's also tested for a magnet, and the other methods have spin only where it found one. In a bond or a structure the slab's atoms are marked (s) and the layer's (l), and z is from the slab's highest atom under the layer alone. Atoms count as bonded within 1.22 times the sum of their covalent radii plus 0.1 Å, and hollows of different stacking aren't told apart. Wavenumbers are with the slab held still, so by the reduced mass the stretch of a bond to one of its atoms is too low, by up to about half where that atom is much the lighter. The layer is held still too, so the stretch of a heavy atom's bond to one of its light atoms can be several times too low. The layer's copies are spectators, and whatever the equation names is added to them. Every structure has that same count, which stay whole on the slab but are arranged anew, and its energy is taken against the layer alone, as its own search arranged it, which needn't be the lowest way. What is added can squeeze the spectators into the rest of a small cell, which can cost more than on a wide face at this coverage. Only a metal atom that is added, bare or in a complex, may bond to spectators, and not if one of its ligands is their like. Any other bond to one counts as another species, and so as another step. Whether such a layer would form, or last at a process's temperature, isn't tested here. Each reactant and product is at its lowest found, in a cell of its own with the whole layer.", "the_layer_alone_in_rev-vdW-DF2": {"copies_by_their_bonds": {"O to 3 Mo": 11, "O to 4 Mo": 1}}, "search": "The learned potential PET-MAD began 18 scans and 40 guesses with the bonds half made, tried tops in 112 further arrangements of the spectators, and refined the lowest. DFT tried 3 of its lowest paths, and a lower one may exist. Moves between sites, of the spectators too, are taken to be faster than the step.", "known_errors": ["Against 15 barriers of small molecules on Ru, Rh, Ir and NiAl, derived from measurements (three are those of functionals that match molecular beams, one of them RPBE), the mean absolute error was 0.41 eV (46% of the mean size) in rev-vdW-DF2, 0.50 (55%) in r²SCAN+rVV10, 0.35 (39%) in optB88-vdW and 0.16 (18%) in RPBE. On average rev-vdW-DF2 put the 7 from the gas 0.56 eV (77%) too low, the 5 splittings on the surface 0.29 eV (31%) too low and the 3 recombinations 0.28 eV (22%) too high. In rev-vdW-DF2, 29 differences between them of over 0.2 eV (0.87 on average) were 58% off, and 86% had the right sign. So rev-vdW-DF2 missed our pass mark (0.2 eV and 25%, with differences under 50% off and 85% right in sign). RPBE met it. Trends between faces are barely tested. No measured case had a halogen, a precursor or a large ligand, or was on Mo or a silicide.", "That check is of clean faces. Among spectators only two values were checked, water's binding among O on Ru and CO's barrier to burning among O on Rh (with 0.44 of a layer, against the measured 0.5), and the mean absolute error was 0.18 eV (20% of the mean size) in rev-vdW-DF2, 0.33 (37%) in r²SCAN+rVV10, 0.18 (21%) in optB88-vdW and 0.27 (30%) in RPBE. These are too few for a pass.", "A lower arrangement may exist. A fragment that is no step's reactant has seldom had such a start.", "Of 161 random states and tops on covered faces, a search twice as long from another seed found one lower by over 0.1 eV for 29 (18%), by 1.12 eV at most, and only a higher one for 25. It found one for 1 of the 2 that had none.", "In 14 random cases with no spin in the narrower cells, VASP's r²SCAN+rVV10 gave the saddles' heights over their two ends within 0.008 eV of this program's on average (1.0% of their mean size), and 0.04 eV at worst."], "outcome": "The top is a saddle that was converged on DFT's forces, with a negative curvature along its mode. DFT relaxations from its two sides gave the structures before and after it. Those could stop at 0.05 eV/Å, so either may be a shelf and no true minimum.", "top_above_the_reactants_eV": {"covered": {"rev-vdW-DF2": 0.67, "r²SCAN+rVV10": 0.76, "optB88-vdW": 0.74, "RPBE": 0.83, "range": "0.16 eV, 21% of their mean size (0.09 eV without RPBE)"}, "clean": {"rev-vdW-DF2": 0.24, "r²SCAN+rVV10": 0.26, "optB88-vdW": 0.26, "RPBE": 0.29}}, "top_above_the_free_molecule_eV": {"covered": {"rev-vdW-DF2": -0.49, "r²SCAN+rVV10": -0.57, "optB88-vdW": -0.5, "RPBE": 0.6, "range": "1.17 eV, 217% of their mean size (0.08 eV without RPBE)", "signs": "differ, but only by RPBE's"}, "clean": {"rev-vdW-DF2": -0.69, "r²SCAN+rVV10": -0.82, "optB88-vdW": -0.7, "RPBE": 0.15}}, "top_above_the_products_eV": {"covered": {"rev-vdW-DF2": 1.87, "r²SCAN+rVV10": 2.04, "optB88-vdW": 1.9, "RPBE": 1.74, "range": "0.30 eV, 16% of their mean size (0.17 eV without RPBE)"}, "clean": {"rev-vdW-DF2": 1.84, "r²SCAN+rVV10": 1.98, "optB88-vdW": 1.89, "RPBE": 1.69}}, "reaction_energy_eV": {"covered": {"rev-vdW-DF2": -1.2, "r²SCAN+rVV10": -1.28, "optB88-vdW": -1.16, "RPBE": -0.9, "range": "0.38 eV, 33% of their mean size (0.12 eV without RPBE)", "signs": "agree"}, "clean": {"rev-vdW-DF2": -1.61, "r²SCAN+rVV10": -1.72, "optB88-vdW": -1.63, "RPBE": -1.41}}, "rise_of_the_top_from_the_clean_face_eV": {"rev-vdW-DF2": 0.2, "r²SCAN+rVV10": 0.25, "optB88-vdW": 0.19, "RPBE": 0.46, "range": "0.27 eV, 98% of their mean size (0.06 eV without RPBE)", "signs": "agree"}, "rates": {"about": "By transition-state theory, at kT/h over the highest in free energy of the top and the two sides, with no tunnelling, diffusion or count of equivalent paths. Where two fragments meet, a constant is per site, and is to be multiplied by both coverages. The adsorbate's atoms vibrate harmonically on a rigid slab, with imaginary modes and those under 50 cm⁻¹ raised to that, which understates the entropy of what is loosely bound. They leave out the layer's own vibrations and the entropy of its arrangements.", "°C": [200, 300, 400], "forward": {"rev-vdW-DF2_zero_point_change_to_the_top_eV": -0.19, "rev-vdW-DF2_prefactor_over_the_top_at_300_°C_per_s": "4.8e+12", "log10_rate_constant_per_s": {"rev-vdW-DF2": [7.5, 8.5, 9.1], "r²SCAN+rVV10": [6.5, 7.6, 8.4], "optB88-vdW": [6.8, 7.8, 8.6], "RPBE": [5.8, 7.0, 7.9], "range": [1.7, 1.5, 1.2], "range_without_RPBE": [1.0, 0.9, 0.7]}}, "backward": {"rev-vdW-DF2_zero_point_change_to_the_top_eV": -0.08, "rev-vdW-DF2_prefactor_over_the_top_at_300_°C_per_s": "2.9e+13", "log10_rate_constant_per_s": {"rev-vdW-DF2": [-5.7, -2.3, 0.1], "r²SCAN+rVV10": [-7.5, -3.8, -1.1], "optB88-vdW": [-6.0, -2.5, -0.1], "RPBE": [-4.2, -1.1, 1.1], "range": [3.3, 2.7, 2.2], "range_without_RPBE": [1.8, 1.5, 1.2]}}, "from_the_gas": {"about": "Of an ideal gas that is trapped at every collision, and then either leaves or takes this step, on 15 sites a nm². It assumes a free way to where the path begins, which may be a ready hole in the layer, so the real chance may be orders of magnitude lower.", "collisions_per_site_and_s_at_10_Pa": [12000.0, 11000.0, 10000.0], "log10_chance_per_collision_if_the_way_in_is_free": {"rev-vdW-DF2": [0.0, 0.0, -0.1], "r²SCAN+rVV10": [0.0, 0.0, 0.0], "optB88-vdW": [0.0, 0.0, -0.1], "RPBE": [-9.5, -8.5, -7.7], "range": [9.5, 8.5, 7.7], "range_without_RPBE": [0.0, 0.0, 0.1]}}}, "in_rev-vdW-DF2": {"apart": {"CH3CH2OH*": "O to 2 Mo", "CH3CH2O*": "O to 3 Mo", "H*": "H to 2 Mo"}, "along_the_path": {"before": {"eV_against_the_top_on_the_structures_mesh": -0.67, "parting_O8–H9_Å": 0.98, "bonded": "O to 2 Mo"}, "top": {"eV_against_the_top_on_the_structures_mesh": 0.0, "parting_O8–H9_Å": 1.29, "bonded": "O to 2 Mo; H to 1 Mo"}, "after": {"eV_against_the_top_on_the_structures_mesh": -1.61, "parting_O8–H9_Å": 2.85, "bonded": "O to 3 Mo; H to 2 Mo"}}, "at_the_top": {"bonds_to_the_slab_Å": {"O8–Mo(s)": [2.19, 2.22], "H9–Mo(s)": [2.17]}, "own_bonds_Å": {"C1–H2": 1.1, "C1–H3": 1.1, "C1–H4": 1.1, "C1–C5": 1.51, "C5–H6": 1.1, "C5–H7": 1.1, "C5–O8": 1.47}, "bader_charge_e": -0.3, "bader_charges_e": {"C1": 0.03, "H2": 0.03, "H3": 0.02, "H4": 0.01, "C5": 0.41, "H6": 0.04, "H7": 0.05, "O8": -1.05, "H9": 0.15}, "work_function_eV": {"the_layer_alone": 5.94, "with_it": 5.27}, "wavenumbers_cm-1": "1453i 50 72 102 190 222 274 352 489 781 819 884 971 1054 1079 1145 1257 1336 1365 1430 1433 1448 2942 2957 2999 3017 3030", "to_the_nearest_spectators_Å": ["H9–O(l) 2.53", "O8–O(l) 2.68", "H7–O(l) 2.74"], "structure_Å": "C1 0.00 0.00 3.52; H2 0.09 -0.41 4.54; H3 -0.54 0.96 3.57; H4 -0.60 -0.71 2.93; C5 1.38 0.17 2.93; H6 2.01 0.86 3.51; H7 1.91 -0.79 2.83; O8 1.30 0.74 1.58; H9 1.04 1.98 1.31; Mo(s) 0.05 0.55 -0.21; Mo(s) 2.76 0.52 -0.08; Mo(s) 2.11 3.17 -0.15; O(l) -1.44 1.66 0.88; O(l) 3.47 2.21 0.98; O(l) 2.22 -2.91 1.12"}}, "doubts": ["The barrier to getting through the layer from the gas has no estimate here, and may be what limits this step."], "run_times": ["a search for a fragment's layers with the learned potential PET-MAD (89 atoms): 1,288 s on 16 vCPUs (AMD EPYC).", "anneals by molecular dynamics, and relaxations with a learned potential, and not DFT (76 atoms): 125 s on one shared H100.", "relaxations with a learned potential, and not DFT (76 atoms): 2 s on one shared H100.", "rev-vdW-DF2 relaxation of a slab in our DFT code, 5 runs (76 atoms): 40 to 132 s each on 16 vCPUs (AMD EPYC, Intel Xeon).", "rev-vdW-DF2 single point on a slab in our DFT code, with a search for lower electronic states, 4 runs (76 to 85 atoms): 20 to 375 s each on 16 vCPUs (AMD EPYC).", "a search for a fragment's poses with the learned potential PET-MAD (73 atoms): 307 s on 16 vCPUs (AMD EPYC).", "a search for a step's saddles with the learned potential PET-MAD, 2 runs (73 to 85 atoms): 899 to 911 s each on 16 vCPUs (AMD EPYC).", "a search for a fragment's poses among spectators with the learned potential PET-MAD (85 atoms): 264 s on 16 vCPUs (Intel Xeon).", "rev-vdW-DF2 search for a saddle and its ends in our DFT code, with the learned potential PET-MAD choosing the steps (85 atoms): 1,739 s on 16 vCPUs (Intel Xeon).", "r²SCAN+rVV10 single point on a slab in our DFT code, with a search for lower electronic states, 2 runs (76 to 85 atoms): 150 to 349 s each on 16 vCPUs (AMD EPYC, Intel Xeon).", "optB88-vdW single point on a slab in our DFT code, with a search for lower electronic states, 2 runs (76 to 85 atoms): 68 to 253 s each on 16 vCPUs (AMD EPYC, Intel Xeon).", "RPBE single point on a slab in our DFT code, with a search for lower electronic states, 2 runs (76 to 85 atoms): 35 to 71 s each on 16 vCPUs (AMD EPYC).", "rev-vdW-DF2 force constants of an adsorbate by finite differences in our DFT code, 2 runs (85 atoms): 560 to 666 s each on 16 vCPUs (AMD EPYC, Intel Xeon)."]}